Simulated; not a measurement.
{"formula": "TaMoRh6", "space_group": "P4/mmm", "property": "relaxed structure and formation energy", "method": {"name": "r²SCAN", "program": "dft", "known_error": "On alloys and other crystals with few anions or none in our tests, it missed measured formation enthalpies by 0.05 eV per atom and volumes by 1.5% on average. Its competing phases and elements may have used any of our builds. Put on one zero, their energies agreed within 0.13 meV per atom in nine of ten, but about one magnetic run in fifty ended in another state."}, "notes": ["A learned potential took the relaxation's first steps, and DFT finished it. No distortion of lower symmetry was looked for, except any that an order of spins or orbitals brings, so the crystal may be unstable against one.", "The values with spin–orbit coupling rest on a further run, with no atom moved. All the others leave it out.", "The hull is built from a list of measured and predicted phases of these elements, in the same method. Most of those were relaxed by a learned potential and then loosely by DFT, which in a few left the potential's cell as it was.", "In our tests the cohesive energies of 22 transition metals missed by 0.4 eV per atom on average, and a compound carries its elements' errors in proportion.", "The states at the Fermi level are averaged over about 0.1 eV.", "A label such as Rh1 counts that element's sites, in the structure's order.", "The formation energy is relative to bcc Ta, bcc Mo and fcc Rh.", "Our list of phases has no other structure of this formula, so none was compared."], "structure": {"cell": {"a": 5.442, "c": 3.845}, "sites": [["Ta", "1a", 0, 0, 0], ["Mo", "1c", 0.5, 0.5, 0], ["Rh", "2f", 0, 0.5, 0], ["Rh", "4k", 0.2536, 0.2536, 0.5]], "relaxed_in": "r²SCAN", "before_relaxation": {"source": "a calculated one from the Alexandria database", "space_group": "P4/mmm", "cell": {"a": 5.49, "c": 3.881}, "sites": [["Ta", "1a", 0, 0, 0], ["Mo", "1c", 0.5, 0.5, 0], ["Rh", "2f", 0, 0.5, 0], ["Rh", "4k", 0.253, 0.253, 0.5]]}}, "values": {"formation_energy_eV_per_atom": -0.427, "energy_above_hull_meV_per_atom": 28, "cohesive_energy_eV_per_atom": 6.21, "band_gap_eV": 0.0, "states_at_fermi_level_per_eV_per_atom": 0.58, "unenhanced_sommerfeld_coefficient_mJ_per_K2_per_mol_of_atoms": 1.36, "density_g_per_cm3": 13.04, "volume_Å3_per_atom": 14.23, "magnetic_order": "none", "formation_energy_with_spin_orbit_eV_per_atom": -0.427, "band_gap_with_spin_orbit_eV": 0.0, "states_at_fermi_level_with_spin_orbit_per_eV_per_atom": 0.58, "dimensions_of_bonding": 3, "is_polar": false, "nearest_neighbours_Å": {"Rh–Rh": 2.68, "Mo–Rh": 2.7, "Ta–Rh": 2.72}, "neighbours": {"Ta": "12 Rh (4 at 2.72 and 8 at 2.74 Å) [cuboctahedron]", "Mo": "12 Rh (8 at 2.70 and 4 at 2.72 Å) [cuboctahedron]", "Rh1": "8 Rh at 2.72 Å, 2 Ta at 2.72 Å and 2 Mo at 2.72 Å [cuboctahedron]", "Rh2": "8 Rh (2 at 2.68, 4 at 2.72 and 2 at 2.76 Å), 2 Mo at 2.70 Å and 2 Ta at 2.74 Å [cuboctahedron]"}, "shortest_distances_of_other_pairs_Å": {"Ta–Ta": 3.84, "Mo–Mo": 3.84, "Ta–Mo": 3.85}, "lowest_mixture_of_other_formulas": [{"formula": "MoRh3", "space_group": "P6_3/mmc", "share_of_atoms": 0.5, "formation_energy_eV_per_atom": -0.262, "structure_is_from": "the Materials Project"}, {"formula": "TaRh3", "space_group": "Pm-3m", "share_of_atoms": 0.5, "formation_energy_eV_per_atom": -0.649, "structure_is_from": "the Materials Project"}], "energy_above_that_mixture_meV_per_atom": 28}, "notes_on_the_results": {"notes": ["No lower state came from starting with parallel spins."]}, "run_times": {"relaxation_and_ground_state": ["The learned potential PET-MAD, first guess at the structure, which DFT may not use (8 atoms): 14 s on 4 vCPUs (AMD EPYC).", "r²SCAN single point, 5 runs (8 atoms): from 10 s (72 k-points, spin-polarised) to 22 s (300 k-points, spin-polarised, light settings) on 4 vCPUs (Intel Xeon), summing to 79 s.", "r²SCAN relaxation (8 atoms, 320 k-points, 3 steps): 19 s on 4 vCPUs (Intel Xeon).", "r²SCAN single point with band energies (8 atoms, 350 k-points, bands at 194 k-points): 22 s on 4 vCPUs (Intel Xeon).", "r²SCAN single point with density of states (8 atoms, 250 k-points, 2,000-point k-mesh for the density of states): 26 s on 4 vCPUs (Intel Xeon).", "r²SCAN+SOC single point with density of states (8 atoms, 250 k-points, 2,000-point k-mesh for the density of states): 33 s on 16 vCPUs (Intel Xeon).", "Together these used 19 vCPU-minutes."]}}